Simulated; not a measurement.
{"formula": "K3SbSe4", "space_group": "R3c", "property": "large polarons", "method": {"name": "r²SCAN+rVV10, by Fröhlich's model and Feynman's solution of it, from the band masses, the Born charges and the vibrations at Γ, with the response to a field in r²SCAN", "program": "dft", "known_error": "In our tests on six simple semiconductors and halides, the electrons' coupling lay within 20% of the value that follows from measurements in five (listed by Devreese, arXiv:cond-mat/0004497) and was half of it in CuCl (whose measured phonon we took from memory), and holes, edges of d or f bands and compounds of Pb, Bi or Po weren't tested."}, "notes": ["Spin–orbit coupling is left out. Where an edge is made of the levels of Sb or Se, other than s levels, it can change that carrier's mass severalfold, and the other values change with the mass.", "Masses are in electron masses, at the polar phonons' energy from each band edge, and α is the Fröhlich coupling. The model leaves out short-range forces, which can trap a carrier whatever its α.", "The remaining notes are on the crystal's structure and ground state.", "The gap in r²SCAN+rVV10 is typically 20 to 30% too narrow, by our tests."], "values": {"electron_frohlich_coupling": 2.05, "electron_polaron_binding_meV": 40, "electron_polaron_mass_m_e": 1.0, "hole_frohlich_coupling": 2.83, "hole_polaron_binding_meV": 57, "hole_polaron_mass_m_e": 2.4, "mean_longitudinal_polar_phonon_meV": 19}, "structure": {"cell": {"a": 11.426, "c": 13.335}, "sites": [["K", "18b", 0.0058, 0.4723, 0], ["Sb", "6a", 0, 0, 0.0069], ["Se", "6a", 0, 0, 0.3202], ["Se", "18b", 0.0951, 0.5296, 0.735]], "relaxed_in": "r²SCAN+rVV10", "starting_structure": "a measured one from the Crystallography Open Database"}, "ground_state": {"method": "r²SCAN+rVV10", "program": "dft", "energy_above_hull_meV_per_atom": 0, "magnetic_order": "none"}, "notes_on_the_results": {"notes": ["ε∞ is 4.41 and ε₀ is 7.37, and 1/ε∞ − 1/ε₀, as a mean over directions, is 0.0909. The longitudinal polar modes that screen most lie between 10 and 32 meV. One mean stands for them only roughly.", "Electrons, at Γ: the conductivity mass is 0.68, and α uses ⟨√m⟩² = 0.68. Summed over the polar modes, α is 2.05, and with a mean phonon of 19 meV the length √(ħ/2mω) is 17.1 Å. The polaron is bound by 40.5 meV, and its mass is 1.0.", "Holes, at Γ: the conductivity mass is 1.3, and α uses ⟨√m⟩² = 1.3, over 2 bands. Summed over the polar modes, α is 2.83, and with a mean phonon of 19 meV the length √(ħ/2mω) is 12.3 Å. The polaron is bound by 56.6 meV, and its mass is 2.4. The bands' mixing, which is left out, would make the polaron heavier."]}, "run_times": {"this_property": ["r²SCAN+rVV10 finite-difference Γ-point phonons with their ground state (16 atoms, 32 k-points): 8 s on one H100 GPU.", "r²SCAN DFPT permittivity and Born charges with their ground state (16 atoms, 32 k-points, further k-points of its own for the field's response): 18 s on 16 vCPUs (AMD EPYC).", "r²SCAN+rVV10 single point with band energies (16 atoms, 3×3×3 k-mesh, bands at 56 k-points): 20 s on 16 vCPUs (AMD EPYC).", "Together these used 10 vCPU-minutes and 8 s of an H100."]}}